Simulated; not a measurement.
{"formula": "YVO3", "space_group": "Pnma", "property": "a calculation that gave no result", "of": {"calculation": "a search for hops corrected by DFT", "settings": {"ion": "Y", "by": "vacancy", "directions": 3}}, "method": {"name": "a search for hops corrected by DFT, for the crystal as relaxed in r²SCAN+U (U = 1 eV on V)", "program": "UPET 0.3.1, and the DFT code"}, "notes": ["The remaining notes are on the crystal's structure and ground state.", "In our tests on oxides, the gap in r²SCAN with a U missed measured ones by 0.5 eV on average, and was about as often too wide as too narrow.", "r²SCAN+U can choose the wrong magnetic order, or give one to a crystal that really has none."], "structure": {"cell": {"a": 5.683, "b": 7.534, "c": 5.273}, "sites": [["Y", "4c", 0.0711, 0.25, 0.4808], ["V", "4a", 0, 0, 0], ["O", "4c", 0.4559, 0.25, 0.6141], ["O", "8d", 0.189, 0.5567, 0.695]], "relaxed_in": "r²SCAN+U (U = 1 eV on V)", "starting_structure": "a measured one from the Crystallography Open Database"}, "ground_state": {"method": "r²SCAN+U", "program": "dft", "energy_above_hull_meV_per_atom": 0, "magnetic_order": "ferromagnetic"}, "notes_on_the_results": {"notes": ["No barrier is given for Y by vacancies in all three directions, since DFT didn't settle the saddle in 10 steps from the learned potential's structure. The search ran in the learned potential PET-OMat, in a supercell of 80 atoms that repeats every 10.5 Å, with the crystal's lattice held. The vacancy is made by removing Y³⁺, against a uniform background charge. A real vacancy may take a lower charge than that. Energies are counted from the vacancy's lowest form, and the potential's values, with the same correction for the cell's size, are in brackets. Those values and all of the potential's other figures below come from structures that the potential relaxed and DFT didn't. The hops calculated in r²SCAN+U are one of 3.86 Å, with its saddle at 2.86 eV (2.96); one of 4.02 Å along ⟨101⟩, at 3.22 eV (3.01). DFT's steps broke off before they had settled the saddle at 3.22 eV, so that energy is only the last step's, and is no result. The potential's own energies, on structures that it relaxed and DFT didn't, give 3.01 eV. Taken as they stand, DFT's give a path in all three directions at 3.22 eV, which includes −0.34 eV for the cell's size, from structures that the potential relaxed and DFT didn't. That figure comes from a run that broke down, so it is no result. In the supercell the potential has 3.26 eV for the saddle that limits its own easiest path, and on the same structures, with no atom moved, a second potential, MACE-MPA-0, has 3.09 eV."]}, "run_times": {"this_calculation": ["The learned potential PET-OMat, relaxations and nudged elastic bands for a vacancy's hops, then single points of the smaller cell in MACE-MPA-0 (79 atoms, at least 3 paths, minima and saddles relaxed again with 319 atoms): 5.4 min on 16 vCPUs (AMD EPYC).", "The learned potential PET-OMat, finite-difference Hessian to precondition DFT's steps, 3 runs (79 atoms): 56 to 61 s each on 4 vCPUs (AMD EPYC), summing to 2.9 min.", "r²SCAN+U single point, 32 runs (79 atoms, 8 k-points, spin-polarised, charged cell): 52 s to 4.4 min each on 16 vCPUs (AMD EPYC), summing to 59 min.", "Together these used 17 vCPU-hours."]}}